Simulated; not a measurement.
{"material": "amorphous B₀.₇Si₀.₃O₁N₀.₄₃ on Si", "family": "amorphous insulators on silicon, germanium and other cubic channels", "design": {"channel": "Si", "host": "B", "guest": "Si", "share": 0.3, "nitrogen": 0.3}, "what": "one cell of amorphous B₀.₇Si₀.₃O₁N₀.₄₃", "formula": "B37N23O53Si16", "method": "Quenched from the melt with the learned potential PET-MAD, which also gave the vibrations, and relaxed with its cell in r²SCAN (our DFT code). The gap with vibrations is from one snapshot, so its difference from the gap at rest is noisy. A gap is at Γ. It passes over one filled level for every 20 anions, and up to as many empty ones that are spread over fewer than ten atoms. The optical permittivity is from r²SCAN in VASP.", "check_against_measurements": {"summary": "This method failed its check, against internal photoemission from one group on 12 channels and photoemission from seven groups on silicon. Between channels, a change in the insulator's conduction edge over the channel's valence edge was 0.68 eV off (root mean square), where 0.5 was allowed and predicting no change gives 0.70. A change of insulator was 0.69 eV off for electrons, against 0.64, and 0.87 for holes, against 0.92. Without silica, both were about twice as far off as predicting no change. Against internal photoemission, the conduction edges of insulators other than silica lay 0.5 eV too low on silicon, on average, and 0.5 eV too high on germanium. Barriers for holes were 0.7 eV too high on average, and Al₂O₃'s and HfO₂'s on silicon 0.9 to 2.3 eV too high. Nine of the alloy channels weren't compared, SiGe among them. The channel's gap, which the barrier for electrons subtracts, is unchecked, as are the density, the permittivity and the bonds.", "properties": {}}, "caveats": ["By our own rule, a cell is partly crystallised if its cations' strongest Bragg peak is over half a perfect crystal's. Glassy ones have 0.15 to 0.4 of it, and some lie between.", "The hybrid's gaps of these glasses can miss those of real films by about 2 eV either way. Silica's is 9.9 eV against a measured 8.9 (Afanas'ev and Stesmans, 2000)."], "quench_ps": 14.1, "partly_crystallised": false, "density_g_cm3": 1.912, "optical_permittivity_zz": 2.317, "gap_ev": {"r2scan": 4.953, "hse06": 5.885, "dielectric_dependent_pbe0": 8.358, "dielectric_dependent_pbe0_with_vibrations": 7.733}, "cations": {"B": {"anions_around": 2.973, "median_bond_angstrom": 1.405}, "Si": {"anions_around": 4.0, "median_bond_angstrom": 1.628}}, "largest_force_left_ev_angstrom": 0.023, "structure_from_learned_potential": {"lattice_angstrom": [[12.009, 0.0, 0.0], [0.0, 12.009, 0.0], [0.0, 0.0, 12.009]], "sites_fractional": [["O", 0.4112, 0.9515, 0.9198], ["O", 0.922, 0.8414, 0.2394], ["B", 0.6221, 0.7099, 0.675], ["N", 0.8203, 0.2304, 0.1139], ["O", 0.5051, 0.3218, 0.7473], ["B", 0.1134, 0.5258, 0.7046], ["O", 0.0833, 0.1427, 0.0485], ["O", 0.427, 0.7894, 0.3979], ["O", 0.5732, 0.4552, 0.375], ["B", 0.4123, 0.8491, 0.8633], ["O", 0.4909, 0.7913, 0.9267], ["B", 0.2281, 0.0219, 0.1713], ["O", 0.9198, 0.262, 0.7945], ["B", 0.9667, 0.0863, 0.5596], ["O", 0.3551, 0.6598, 0.6519], ["B", 0.1246, 0.5166, 0.9154], ["O", 0.1585, 0.4332, 0.9877], ["B", 0.0801, 0.0444, 0.8277], ["B", 0.8822, 0.3227, 0.0618], ["O", 0.4476, 0.3181, 0.492], ["B", 0.7532, 0.1444, 0.0613], ["B", 0.4606, 0.279, 0.1937], ["B", 0.4027, 0.3535, 0.714], ["B", 0.9555, 0.2475, 0.4295], ["O", 0.7692, 0.8831, 0.0863], ["N", 0.9522, 0.9937, 0.0573], ["B", 0.6623, 0.8481, 0.0831], ["N", 0.0899, 0.4283, 0.6385], ["N", 0.1568, 0.2838, 0.2552], ["Si", 0.9013, 0.8667, 0.1072], ["B", 0.3804, 0.8635, 0.461], ["N", 0.5455, 0.3379, 0.1737], ["O", 0.6044, 0.8739, 0.4135], ["N", 0.8218, 0.7792, 0.4511], ["O", 0.3264, 0.1349, 0.5072], ["N", 0.0771, 0.4693, 0.3244], ["O", 0.7407, 0.3684, 0.2768], ["O", 0.657, 0.1128, 0.1123], ["B", 0.3975, 0.5544, 0.6335], ["B", 0.0038, 0.4307, 0.5501], ["Si", 0.2059, 0.1401, 0.9908], ["Si", 0.795, 0.6059, 0.7535], ["O", 0.6306, 0.1753, 0.6329], ["Si", 0.5317, 0.4251, 0.4968], ["O", 0.0397, 0.5828, 0.9489], ["B", 0.0094, 0.5538, 0.3851], ["B", 0.2466, 0.3674, 0.9592], ["N", 0.6604, 0.6293, 0.7457], ["O", 0.3023, 0.0258, 0.2564], ["O", 0.9683, 0.3727, 0.1216], ["N", 0.5745, 0.93, 0.0597], ["O", 0.8486, 0.3683, 0.9634], ["N", 0.0509, 0.6231, 0.6754], ["O", 0.6861, 0.7538, 0.58], ["B", 0.2888, 0.4751, 0.8014], ["Si", 0.6827, 0.0624, 0.6807], ["O", 0.7915, 0.9829, 0.4137], ["O", 0.1197, 0.9869, 0.7248], ["O", 0.3247, 0.4061, 0.887], ["O", 0.3111, 0.0523, 0.6866], ["Si", 0.0312, 0.3537, 0.2413], ["N", 0.3654, 0.2174, 0.2137], ["Si", 0.6608, 0.6646, 0.2137], ["N", 0.9702, 0.0676, 0.8548], ["B", 0.7921, 0.7167, 0.5502], ["B", 0.5418, 0.7881, 0.3749], ["Si", 0.6205, 0.4236, 0.2515], ["N", 0.1806, 0.5237, 0.807], ["Si", 0.7234, 0.8864, 0.4791], ["Si", 0.8812, 0.7418, 0.3251], ["N", 0.3358, 0.9344, 0.5251], ["B", 0.2748, 0.2937, 0.2421], ["O", 0.7111, 0.3115, 0.7869], ["O", 0.8015, 0.0977, 0.752], ["N", 0.3645, 0.4694, 0.7091], ["O", 0.1176, 0.9965, 0.1792], ["N", 0.7926, 0.0923, 0.9568], ["N", 0.1888, 0.0817, 0.8612], ["O", 0.2733, 0.054, 0.0695], ["Si", 0.8101, 0.256, 0.2559], ["O", 0.8553, 0.6708, 0.859], ["B", 0.3246, 0.0398, 0.5699], ["B", 0.7392, 0.0769, 0.8529], ["B", 0.4134, 0.745, 0.6994], ["B", 0.5733, 0.0369, 0.1176], ["O", 0.6362, 0.5382, 0.1832], ["N", 0.0132, 0.3187, 0.5088], ["O", 0.521, 0.7665, 0.677], ["O", 0.632, 0.3867, 0.5813], ["B", 0.2286, 0.0415, 0.7554], ["B", 0.0658, 0.9263, 0.6343], ["O", 0.9843, 0.654, 0.3372], ["B", 0.8246, 0.088, 0.3985], ["O", 0.9747, 0.1374, 0.6584], ["O", 0.3562, 0.8148, 0.7727], ["B", 0.3853, 0.0975, 0.218], ["O", 0.577, 0.7027, 0.3129], ["O", 0.6391, 0.0391, 0.8119], ["O", 0.6999, 0.9624, 0.5973], ["B", 0.1211, 0.3441, 0.558], ["Si", 0.6226, 0.3025, 0.6866], ["O", 0.0148, 0.9806, 0.5509], ["B", 0.4959, 0.8952, 0.9797], ["O", 0.4871, 0.0595, 0.1884], ["N", 0.2206, 0.3387, 0.4893], ["Si", 0.8324, 0.3571, 0.8292], ["O", 0.0702, 0.8157, 0.6377], ["O", 0.6347, 0.7412, 0.1064], ["Si", 0.3325, 0.2663, 0.5376], ["O", 0.788, 0.6757, 0.2528], ["B", 0.0601, 0.7357, 0.7198], ["O", 0.9536, 0.7685, 0.0298], ["Si", 0.1913, 0.3896, 0.3579], ["O", 0.2601, 0.2613, 0.9961], ["B", 0.0501, 0.044, 0.0987], ["N", 0.8551, 0.6529, 0.6254], ["O", 0.467, 0.5338, 0.5456], ["B", 0.9217, 0.1497, 0.762], ["B", 0.9089, 0.0521, 0.9563], ["O", 0.0489, 0.7673, 0.828], ["O", 0.8449, 0.4773, 0.7697], ["O", 0.3116, 0.3954, 0.2919], ["Si", 0.972, 0.6956, 0.9181], ["O", 0.7647, 0.148, 0.3217], ["N", 0.935, 0.2828, 0.3171], ["N", 0.9716, 0.5331, 0.4984], ["N", 0.9154, 0.138, 0.4628], ["O", 0.3307, 0.2741, 0.673], ["B", 0.961, 0.6093, 0.5944]]}, "structure_after_r2scan": {"lattice_angstrom": [[12.506, 0.329, -0.115], [0.329, 12.019, -0.123], [-0.115, -0.123, 11.68]], "sites_fractional": [["O", 0.4332, 0.9721, 0.9172], ["O", 0.9247, 0.8348, 0.2547], ["B", 0.6175, 0.6961, 0.6736], ["N", 0.8214, 0.2325, 0.116], ["O", 0.512, 0.3363, 0.7567], ["B", 0.1073, 0.5202, 0.7091], ["O", 0.08, 0.1325, 0.0486], ["O", 0.4461, 0.8122, 0.3898], ["O", 0.5735, 0.473, 0.3799], ["B", 0.4224, 0.8676, 0.8641], ["O", 0.4915, 0.8011, 0.9331], ["B", 0.2386, 0.0268, 0.1686], ["O", 0.9155, 0.2472, 0.7962], ["B", 0.974, 0.0739, 0.5533], ["O", 0.3534, 0.6661, 0.6678], ["B", 0.1222, 0.5185, 0.9208], ["O", 0.1571, 0.4341, 0.9936], ["B", 0.073, 0.0235, 0.8264], ["B", 0.8805, 0.3191, 0.0615], ["O", 0.4467, 0.3288, 0.4749], ["B", 0.7577, 0.1456, 0.0663], ["B", 0.4562, 0.2958, 0.1907], ["B", 0.4103, 0.3602, 0.7197], ["B", 0.9669, 0.2403, 0.429], ["O", 0.7756, 0.8961, 0.107], ["N", 0.9607, 0.9874, 0.0721], ["B", 0.677, 0.8571, 0.0859], ["N", 0.0944, 0.4175, 0.6453], ["N", 0.159, 0.2839, 0.2487], ["Si", 0.9033, 0.8678, 0.121], ["B", 0.3885, 0.8818, 0.452], ["N", 0.538, 0.3525, 0.1833], ["O", 0.6131, 0.8969, 0.4027], ["N", 0.8104, 0.7821, 0.4572], ["O", 0.3412, 0.1425, 0.4941], ["N", 0.069, 0.4639, 0.3274], ["O", 0.737, 0.375, 0.2805], ["O", 0.6618, 0.1235, 0.1136], ["B", 0.3934, 0.5585, 0.6465], ["B", 0.009, 0.4121, 0.5567], ["Si", 0.1935, 0.1331, 0.9832], ["Si", 0.7905, 0.5956, 0.7527], ["O", 0.627, 0.1734, 0.639], ["Si", 0.5277, 0.4305, 0.4966], ["O", 0.0365, 0.5833, 0.9546], ["B", 0.9988, 0.5411, 0.3961], ["B", 0.2372, 0.3616, 0.9569], ["N", 0.6604, 0.6172, 0.7469], ["O", 0.3173, 0.0427, 0.2484], ["O", 0.9669, 0.3651, 0.1183], ["N", 0.5897, 0.9382, 0.0596], ["O", 0.8443, 0.3669, 0.9628], ["N", 0.0337, 0.611, 0.6803], ["O", 0.6704, 0.7367, 0.5756], ["B", 0.2826, 0.4739, 0.8069], ["Si", 0.6848, 0.0611, 0.6851], ["O", 0.8007, 0.9912, 0.4152], ["O", 0.1152, 0.9605, 0.7212], ["O", 0.3157, 0.3976, 0.8902], ["O", 0.2639, 0.0769, 0.6606], ["Si", 0.031, 0.3484, 0.2405], ["N", 0.3658, 0.2321, 0.1972], ["Si", 0.6723, 0.6699, 0.2068], ["N", 0.9676, 0.0485, 0.8585], ["B", 0.776, 0.7125, 0.5514], ["B", 0.5552, 0.8097, 0.3662], ["Si", 0.6195, 0.4347, 0.2543], ["N", 0.1768, 0.5257, 0.8117], ["Si", 0.7283, 0.9015, 0.47], ["Si", 0.878, 0.7375, 0.3345], ["N", 0.3284, 0.9423, 0.5179], ["B", 0.2711, 0.3012, 0.2296], ["O", 0.714, 0.3095, 0.7861], ["O", 0.8033, 0.0885, 0.7534], ["N", 0.3596, 0.4733, 0.7181], ["O", 0.1357, 0.9954, 0.1845], ["N", 0.8011, 0.0848, 0.9649], ["N", 0.1728, 0.0715, 0.8524], ["O", 0.2703, 0.0503, 0.059], ["Si", 0.8131, 0.2648, 0.2607], ["O", 0.8496, 0.6585, 0.8628], ["B", 0.3121, 0.0524, 0.5541], ["B", 0.7481, 0.0692, 0.859], ["B", 0.415, 0.7502, 0.7048], ["B", 0.5831, 0.0492, 0.1139], ["O", 0.6393, 0.5453, 0.1818], ["N", 0.0313, 0.3002, 0.5124], ["O", 0.5187, 0.7565, 0.682], ["O", 0.6256, 0.3807, 0.5789], ["B", 0.2039, 0.0389, 0.7389], ["B", 0.0614, 0.9085, 0.6247], ["O", 0.976, 0.6478, 0.3607], ["B", 0.8327, 0.0945, 0.3982], ["O", 0.9724, 0.1146, 0.6605], ["O", 0.3657, 0.837, 0.7709], ["B", 0.392, 0.1124, 0.2041], ["O", 0.5918, 0.7228, 0.3032], ["O", 0.6501, 0.0366, 0.8192], ["O", 0.701, 0.9594, 0.598], ["B", 0.133, 0.3375, 0.5591], ["Si", 0.621, 0.3038, 0.6905], ["O", 0.0261, 0.9701, 0.5352], ["B", 0.5089, 0.9058, 0.9815], ["O", 0.4923, 0.0758, 0.1749], ["N", 0.227, 0.3443, 0.4883], ["Si", 0.8316, 0.3497, 0.8258], ["O", 0.0471, 0.8003, 0.6313], ["O", 0.6581, 0.747, 0.0952], ["Si", 0.344, 0.274, 0.5289], ["O", 0.7945, 0.671, 0.2533], ["B", 0.0378, 0.726, 0.7192], ["O", 0.9413, 0.766, 0.0355], ["Si", 0.1873, 0.391, 0.355], ["O", 0.2408, 0.2523, 0.9814], ["B", 0.0586, 0.0358, 0.1064], ["N", 0.8446, 0.6466, 0.6239], ["O", 0.463, 0.535, 0.5589], ["B", 0.9191, 0.1337, 0.7646], ["B", 0.9141, 0.0422, 0.9657], ["O", 0.0252, 0.7645, 0.8285], ["O", 0.8457, 0.4655, 0.7617], ["O", 0.2969, 0.4048, 0.2817], ["Si", 0.9604, 0.691, 0.921], ["O", 0.7703, 0.16, 0.3274], ["N", 0.9381, 0.2845, 0.3184], ["N", 0.9612, 0.5101, 0.5062], ["N", 0.9258, 0.1344, 0.4578], ["O", 0.3552, 0.2769, 0.6677], ["B", 0.9463, 0.5944, 0.5984]]}, "run_times": ["r²SCAN and HSE06 on the channel's crystal in our DFT code (8 atoms): 26 s on 16 vCPUs (Intel Xeon).", "melt, quench and vibrations of the glass with PET-MAD, 6 runs (129 atoms): 1,791 to 3,150 s each on 4 vCPUs (AMD EPYC, Intel Xeon).", "r²SCAN relaxation of the glass in our DFT code, 6 runs (129 atoms): 196 to 467 s each on 16 vCPUs (AMD EPYC, Intel Xeon).", "levels of the glass in our DFT code, once with HSE06 and twice with dielectric-dependent PBE0, 6 runs (129 atoms): 219 to 425 s each on 16 vCPUs (AMD EPYC, Intel Xeon).", "melt and quench of the insulator on the channel with PET-MAD, 10 runs (248 atoms): 648 to 3,205 s each on 16 vCPUs (AMD EPYC, Intel Xeon).", "r²SCAN relaxation of the stack in our DFT code, 10 runs (248 atoms): 106 to 314 s each on 16 vCPUs (AMD EPYC, Intel Xeon)."]}